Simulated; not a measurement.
{"formula": "Zr4Zn2In5", "space_group": "P2/m", "property": "relaxed structure and formation energy", "method": {"name": "r²SCAN", "program": "dft", "known_error": "On alloys and other crystals with few anions or none in our tests, it missed measured formation enthalpies by 0.05 eV per atom and volumes by 1.5% on average. Its competing phases and elements may have used any of our builds. Put on one zero, their energies agreed within 0.13 meV per atom in nine of ten, but about one magnetic run in fifty ended in another state."}, "notes": ["A learned potential took the relaxation's first steps, and DFT finished it. No distortion of lower symmetry was looked for, except any that an order of spins or orbitals brings, so the crystal may be unstable against one.", "The hull is built from a list of measured and predicted phases of these elements, in the same method. Most of those were relaxed by a learned potential and then loosely by DFT, which in a few left the potential's cell as it was.", "In our tests the cohesive energies of 22 transition metals missed by 0.4 eV per atom on average, and a compound carries its elements' errors in proportion.", "The states at the Fermi level are averaged over about 0.1 eV.", "A label such as Zr1 counts that element's sites, in the structure's order.", "The formation energy is relative to ω-Zr (lower in r²SCAN than its usual form), hcp Zn and tetragonal In.", "Our list of phases has no other structure of this formula, so none was compared."], "structure": {"cell": {"a": 7.482, "b": 3.221, "c": 9.551, "beta": 94.85}, "sites": [["Zr", "2m", 0.2461, 0, 0.557], ["Zr", "2m", 0.3322, 0, 0.1271], ["Zn", "2n", 0.4377, 0.5, 0.3709], ["In", "1b", 0, 0.5, 0], ["In", "2n", 0.0615, 0.5, 0.3099], ["In", "2n", 0.3197, 0.5, 0.8397]], "relaxed_in": "r²SCAN", "before_relaxation": {"source": "a calculated one, made by putting other elements into a structure from the Materials Project or the Crystallography Open Database and relaxing it with the learned potential PET-OMat", "space_group": "P2/m", "cell": {"a": 7.547, "b": 3.218, "c": 9.661, "beta": 93.84}, "sites": [["Zr", "2m", 0.2396, 0, 0.5559], ["Zr", "2m", 0.3354, 0, 0.1214], ["Zn", "2n", 0.4406, 0.5, 0.371], ["In", "1b", 0, 0.5, 0], ["In", "2n", 0.0665, 0.5, 0.3086], ["In", "2n", 0.3179, 0.5, 0.8361]]}}, "values": {"formation_energy_eV_per_atom": -0.394, "energy_above_hull_meV_per_atom": 13, "cohesive_energy_eV_per_atom": 3.82, "band_gap_eV": 0.0, "states_at_fermi_level_per_eV_per_atom": 0.28, "unenhanced_sommerfeld_coefficient_mJ_per_K2_per_mol_of_atoms": 0.66, "density_g_per_cm3": 7.74, "volume_Å3_per_atom": 20.85, "magnetic_order": "none", "dimensions_of_bonding": 3, "is_polar": false, "nearest_neighbours_Å": {"Zn–Zn": 2.56, "Zn–In": 2.82, "Zr–Zn": 2.87, "In–In": 2.95}, "neighbours": {"Zr1": "4 Zn (2 at 2.87 and 2 at 2.90 Å), 6 In (2 at 3.09, 2 at 3.15 and 2 at 3.16 Å) and 3 Zr (2 at 3.22 and 1 at 3.75 Å)", "Zr2": "2 Zn at 2.89 Å, 8 In at 3.06 to 3.22 Å and 3 Zr (2 at 3.22 and 1 at 3.64 Å)", "Zn": "3 Zn (1 at 2.56 and 2 at 3.22 Å), 2 In at 2.82 and 2.83 Å and 6 Zr (2 at 2.87, 2 at 2.89 and 2 at 2.90 Å)", "In1": "6 In (2 at 2.95, 2 at 2.96 and 2 at 3.22 Å) and 4 Zr at 3.12 Å", "In2": "1 Zn at 2.83 Å, 4 In (1 at 2.96, 1 at 3.08 and 2 at 3.22 Å) and 6 Zr (2 at 3.09, 2 at 3.16 and 2 at 3.22 Å)", "In3": "1 Zn at 2.82 Å, 4 In (1 at 2.95, 1 at 3.08 and 2 at 3.22 Å) and 6 Zr (2 at 3.06, 2 at 3.15 and 2 at 3.18 Å)"}, "lowest_mixture_of_other_formulas": [{"formula": "Zr2In3", "space_group": "P4/m", "share_of_atoms": 0.53, "formation_energy_eV_per_atom": -0.42, "structure_is_from": "Alexandria"}, {"formula": "Zr2Zn3In3", "space_group": "Pmmm", "share_of_atoms": 0.242, "formation_energy_eV_per_atom": -0.371, "structure_is_by_analogy": true}, {"formula": "Zr2Zn2In", "space_group": "Cmmm", "share_of_atoms": 0.227, "formation_energy_eV_per_atom": -0.413, "structure_is_from": "OQMD"}], "energy_above_that_mixture_meV_per_atom": 13}, "notes_on_the_results": {"notes": ["No lower state came from starting with parallel spins."]}, "run_times": {"relaxation_and_ground_state": ["The learned potential PET-MAD, first guess at the structure, which DFT may not use (11 atoms): 15 s on 4 vCPUs (AMD EPYC).", "r²SCAN single point, 2 runs (11 atoms): 16 s (144 k-points, light settings) and 18 s (48 k-points, spin-polarised) on 4 vCPUs (AMD EPYC).", "r²SCAN single point, 3 runs (11 atoms): from 9 s (144 k-points, spin-polarised, light settings) to 11 s (400 k-points) on 16 vCPUs (AMD EPYC), summing to 30 s.", "r²SCAN relaxation (11 atoms, 168 k-points, 6 steps): 15 s on 16 vCPUs (AMD EPYC).", "r²SCAN single point with band energies (11 atoms, 192 k-points, bands at 289 k-points): 18 s on 16 vCPUs (AMD EPYC).", "Together these used 20 vCPU-minutes."]}}